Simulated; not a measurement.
{"formula": "Cu2Ag4Au5", "space_group": "Pbam", "property": "orbital make-up of the electronic states", "method": {"name": "r²SCAN, with Löwdin's projections of the states", "program": "our DFT code", "known_error": "In our tests on 61 crystals, our DFT code and VASP agreed within 0.05 eV on a centre and 1 point on a share nine times in ten, but another choice of orbitals often changes a share by 10 to 60% of itself, and typically moves a centre by 0.1 eV, or by 0.3 for an early metal's d and 0.7 for a metal's p."}, "notes": ["Our DFT code projects the states on free atoms' orbitals, made orthogonal by Löwdin's method, and our own script averages over energy, so counts and shares are approximate.", "A shell's centre is the mean energy of the middle 80% of its filled states, over all its element's atoms, and its marks are the means around their 10% and 90% points. Its count includes its share of the bonds, so a formally empty shell has one too.", "Energies are from the Fermi level, and states are counted down to −12 eV. A shell may have gaps between its marks, so its centre is a mean and needn't be a level. Weight in a distant band can pull a mark far out, and the centre too.", "Densities of states are of both spins, and are converged to about 5%, except beside narrow peaks and in dips. Those at the Fermi level are averaged over about 0.1 eV, so beside a steep edge they take in its tail.", "These states are calculated without spin–orbit coupling, which would split Au 5d."], "caution": "Some of these results are doubtful; see the notes after them.", "structure": {"cell": {"a": 7.318, "b": 17.349, "c": 2.858}, "sites": [["Cu", "4g", 0.0487, 0.3107, 0], ["Ag", "4g", 0.068, 0.8474, 0], ["Ag", "4g", 0.2055, 0.5742, 0], ["Au", "2b", 0, 0, 0.5], ["Au", "4h", 0.1439, 0.4323, 0.5], ["Au", "4h", 0.2503, 0.2172, 0.5]], "relaxed_in": "r²SCAN", "starting_structure": "a calculated one from the Alexandria database"}, "values": {"filled_shells": {"Cu 3d": {"electrons_per_atom": 9.8, "centre_eV": -2.43, "lower_mark_eV": -4.4, "upper_mark_eV": -1.7}, "Ag 4d": {"electrons_per_atom": 9.9, "centre_eV": -4.61, "lower_mark_eV": -6.2, "upper_mark_eV": -3.0}, "Au 5d": {"electrons_per_atom": 9.8, "centre_eV": -4.48, "lower_mark_eV": -6.2, "upper_mark_eV": -2.5}}, "states_at_the_fermi_level_per_eV_per_atom": 0.25, "mean_states_per_eV_per_atom_in_ranges_from_the_fermi_level": {"−1.5 to 0 eV": 0.28, "−0.3 to 0 eV": 0.25, "0 to 0.3 eV": 0.26, "0 to 1.5 eV": 0.26}, "shares_at_the_fermi_level_percent": {"Au 5d": 13, "Cu 3d": 7, "Ag 4d": 6, "the rest": 74}, "states_at_the_fermi_level_per_eV_per_atom_of_its_element": {"Cu 3d": 0.098, "Ag 4d": 0.039, "Au 5d": 0.072}}, "ground_state": {"method": "r²SCAN", "program": "our DFT code", "energy_above_hull_meV_per_atom": 22, "magnetic_order": "none"}, "notes_on_the_results": {"notes": ["Within 1.5 eV of the Fermi level the density of states, per eV and atom and averaged over about 0.1 eV, is highest (0.43) at the lower end of that range. Within 1.5 eV of the Fermi level it is lowest (0.25) at the upper end of that range.", "The rest of the states lies in shells that aren't named, such as most elements' outer s, or in no orbital, as between the atoms. At the Fermi level it is so large that the named shells are a poor description. Most metals' empty p shells aren't projected on, so their neighbours' counts and shares take in part of that weight."]}, "run_times": {"this_property": ["Our DFT code, r²SCAN single point with density of states (22 atoms, 180 k-points, 828-point k-mesh for the density of states): 3.1 min on 16 vCPUs (Intel Xeon)."]}}